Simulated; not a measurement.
{"material": "amorphous SiO₂/largely crystalline HfO₂ with an oxide layer of 50% Ga and 50% Zr", "family": "dipole layers between amorphous silica and largely crystalline hafnia", "design": {"dopant": "Zr", "codopant": "Ga", "share": 50}, "added_cations_1e14_per_cm2": {"Ga": 3.63, "Zr": 3.63}, "method": "Learned potentials made this structure. NEP89 quenched the two films, and PET-MAD relaxed them, and then, with every mass set to 25 u, melted the middle of the stack at 5000 K, held it at 3200 K for 4.5 ps, cooled it to 1400 K in 9 ps and then to 100 K, and relaxed it. r²SCAN at 500 eV (PAW, Γ point, dipole correction) then relaxed it for up to 12 steps, towards 0.12 eV/Å. Atoms tagged 0 stayed where the potentials put them, and those tagged 2 moved as one body. The undoped stacks' and crystalline oxides' values were calculated beforehand in the DFT code, with the same PAW files. A threshold shift is the vacuum step of a blank, which is the same stack with a layer of HfO₂, less this stack's.", "check_against_measurements": "This method missed its check: for six elements, differences between mean shifts were 0.32 V off, where 0.25 was allowed and predicting no change gives 0.44. That supports a large change's direction, and not its size. The other quantities are unchecked. No measured shift was compared for Ga. No measured shift was compared for Zr.", "limits": "There is no silicon channel, gate metal or fixed charge, and the layer was put at the interface by hand. The potentials have no explicit long-range electrostatics. PET-MAD's energies favour large dipoles more than r²SCAN's do, so it probably exaggerates differences between layers. The slab's free faces can set its gap. The melt's height is fixed by an assumed volume for each oxide, which the added thickness mostly repeats.", "note": "This is one small glass. Its step scatters from glass to glass by 0.6 to 1.2 V, depending on the layer, so only the mean of many is a prediction. A state's shares are as the DFT code divides it among the atoms, and another division would give other shares.", "zero_of_the_shifts": "The blank only adds HfO₂ to HfO₂, which should shift nothing, yet its vacuum step lies 0.26 ± 0.05 V from that of the stack with no layer, for an unknown cause. So the zero of these shifts is unsure by about that much, and those from the blank were mostly more negative than the measured ones.", "threshold_shift_of_all_cells_V": {"mean": 0.006, "standard_error": 0.062, "cells": 125, "mean_from_the_stack_with_no_layer": 0.278}, "r2SCAN": {"vacuum_step_hafnia_less_silica_eV": -2.242, "slab_gap_eV": 3.897, "highest_filled_state_shares": {"O": 0.96, "Si": 0.03, "Hf": 0.0, "Ga": 0.0, "Zr": 0.0}, "lowest_empty_state_shares": {"O": 0.49, "Si": 0.01, "Hf": 0.3, "Ga": 0.16, "Zr": 0.03}, "threshold_shift_V": 1.14, "largest_force_left_eV_per_angstrom": 0.958, "dopants": {"Ga": {"effective_coordination_number": 3.78, "oxygen_bond_angstrom": 1.847, "share_of_its_oxygens_on_Si": 0.42, "share_of_its_oxygens_on_Hf": 0.58}, "Zr": {"effective_coordination_number": 5.61, "oxygen_bond_angstrom": 2.095, "share_of_its_oxygens_on_Si": 0.2, "share_of_its_oxygens_on_Hf": 0.8}}, "Si_O_Si_bridges": 41, "oxygens_on_one_Si": 14, "O_O_bonds": 0}, "structure_from_the_learned_potentials": {"cell_angstrom": [10.5, 10.5, 29.0], "elements": "O Si O Si O O Si Si O Si O Si O O O O Si O O O O Si Si O O O Si O O O O O Si O O O O Si O O O O Si O O Si Si Si O O O Si O O Si O O O O O O Si Si O O O O O Si Si Si Si O O O O O Hf O Hf O Hf O O O O Hf O O O Hf O O O Hf Hf O O O O O Hf O O O Hf O O O O O Hf Hf Hf Hf Hf Hf O O Hf O O O O Hf Hf O Hf O O Hf O Hf O O O O Hf Hf Hf O O O O Ga Ga Zr Zr O O O O O O O Zr Ga O Zr O O O O O Ga O", "tags": "1100011110000011101010000110011010101000100101000000110010011111111111001212111211112212122112111112212212221221121221222122121222221111221212111111111111111111111111", "positions_angstrom": [[10.212, 1.878, 14.988], [7.131, 3.514, 10.835], [5.775, 4.204, 5.617], [0.482, 7.724, 6.26], [7.397, 4.171, 7.626], [2.798, 3.526, 9.961], [5.644, 9.035, 11.211], [0.891, 8.506, 11.925], [6.248, 2.94, 12.068], [7.151, 4.893, 6.18], [1.87, 5.605, 8.495], [2.647, 4.184, 8.506], [4.549, 8.046, 6.518], [10.038, 4.964, 7.491], [6.833, 2.457, 9.657], [6.511, 4.944, 10.358], [5.474, 6.15, 10.017], [0.224, 9.252, 5.716], [8.005, 7.625, 9.686], [6.677, 8.81, 7.631], [8.778, 3.411, 11.007], [1.114, 0.074, 6.168], [10.056, 5.0, 5.86], [2.691, 8.866, 8.421], [0.391, 0.531, 7.536], [8.983, 2.695, 19.339], [10.459, 3.164, 15.894], [0.072, 7.45, 7.835], [1.223, 1.496, 5.387], [10.103, 5.973, 9.953], [0.814, 2.926, 17.258], [8.544, 4.627, 5.356], [2.782, 9.736, 9.853], [0.797, 4.043, 5.38], [4.147, 7.911, 17.353], [3.434, 2.932, 5.671], [6.637, 9.765, 10.128], [5.918, 7.465, 7.149], [4.088, 4.281, 7.77], [10.306, 6.548, 5.378], [0.682, 9.318, 13.314], [8.363, 1.619, 7.721], [0.286, 5.98, 8.516], [7.256, 0.297, 17.799], [2.669, 10.062, 6.221], [4.774, 3.089, 12.794], [9.507, 0.617, 8.344], [7.537, 9.067, 8.976], [5.611, 6.534, 8.441], [2.092, 7.518, 6.208], [8.942, 9.605, 8.448], [4.738, 3.371, 6.574], [8.393, 6.025, 11.872], [0.938, 2.387, 11.342], [7.131, 2.637, 8.111], [1.788, 3.089, 7.633], [9.892, 8.099, 11.482], [5.706, 2.26, 7.344], [6.842, 6.506, 6.212], [6.795, 2.932, 17.544], [4.115, 9.298, 10.696], [9.83, 2.112, 11.12], [1.267, 5.716, 15.118], [2.037, 5.703, 16.573], [3.587, 2.218, 12.06], [1.462, 9.386, 10.698], [4.386, 4.649, 12.789], [2.756, 0.88, 9.867], [2.496, 2.199, 10.824], [9.055, 6.946, 10.739], [1.808, 2.898, 5.996], [3.081, 8.616, 6.856], [2.104, 8.036, 19.435], [1.978, 9.045, 23.64], [7.17, 5.483, 18.12], [5.479, 9.043, 23.636], [7.296, 8.267, 18.002], [8.815, 4.354, 18.254], [8.905, 5.522, 20.02], [3.73, 2.646, 23.202], [5.526, 2.758, 19.798], [3.722, 1.558, 19.466], [7.872, 4.072, 14.046], [5.421, 8.082, 19.647], [3.732, 4.115, 21.812], [7.231, 4.114, 21.82], [5.415, 4.236, 18.375], [1.988, 6.602, 23.585], [2.02, 5.523, 19.958], [0.228, 4.118, 21.824], [7.228, 2.641, 23.207], [5.35, 4.885, 16.163], [5.555, 0.223, 19.825], [8.978, 6.601, 23.592], [3.78, 6.92, 19.543], [0.274, 1.577, 19.529], [9.007, 3.782, 16.355], [3.956, 5.925, 10.473], [1.87, 2.789, 19.677], [1.982, 3.794, 23.632], [7.233, 1.389, 21.621], [5.509, 9.354, 17.992], [3.737, 6.643, 21.626], [0.221, 1.392, 21.626], [9.068, 9.631, 16.048], [5.482, 5.232, 22.108], [0.226, 9.364, 21.827], [7.232, 6.642, 21.63], [7.575, 7.273, 14.506], [3.727, 9.363, 21.82], [8.977, 3.792, 23.64], [6.558, 3.368, 15.474], [2.054, 4.285, 18.256], [3.73, 7.894, 23.213], [3.972, 6.355, 15.983], [0.228, 7.897, 23.22], [8.979, 5.233, 22.116], [1.986, 0.28, 19.947], [5.48, 1.349, 23.572], [7.229, 7.894, 23.216], [3.728, 1.388, 21.621], [8.907, 0.245, 19.944], [7.231, 9.361, 21.822], [5.48, 6.599, 23.586], [0.206, 8.846, 15.139], [0.227, 2.645, 23.21], [3.735, 3.023, 18.01], [5.48, 10.477, 22.103], [0.231, 6.644, 21.635], [8.977, 9.044, 23.644], [1.977, 10.48, 22.109], [5.476, 3.791, 23.633], [7.232, 6.927, 19.562], [3.752, 0.076, 18.015], [4.683, 7.268, 14.253], [7.454, 1.561, 14.959], [1.977, 1.353, 23.577], [8.977, 10.481, 22.11], [7.15, 1.562, 19.429], [1.982, 5.234, 22.11], [0.238, 0.242, 18.055], [8.975, 1.35, 23.583], [9.785, 1.189, 9.812], [5.484, 5.528, 20.016], [7.498, 0.045, 15.914], [8.03, 5.854, 13.578], [3.702, 6.45, 12.45], [1.915, 9.528, 18.021], [9.025, 8.006, 19.828], [6.024, 9.473, 15.805], [0.621, 4.269, 14.885], [5.964, 9.414, 12.732], [2.648, 5.948, 14.309], [1.929, 7.28, 12.125], [5.759, 7.373, 11.17], [9.028, 9.39, 18.302], [8.81, 2.181, 13.862], [0.113, 5.27, 18.213], [0.239, 6.85, 19.486], [5.081, 2.718, 14.352], [3.816, 5.52, 18.105], [0.168, 6.873, 14.946], [9.203, 1.323, 12.376], [1.836, 9.275, 16.059], [6.141, 8.395, 14.257], [0.124, 8.166, 17.855]]}, "structure_after_r2SCAN": {"cell_angstrom": [10.5, 10.5, 29.0], "elements": "O Si O Si O O Si Si O Si O Si O O O O Si O O O O Si Si O O O Si O O O O O Si O O O O Si O O O O Si O O Si Si Si O O O Si O O Si O O O O O O Si Si O O O O O Si Si Si Si O O O O O Hf O Hf O Hf O O O O Hf O O O Hf O O O Hf Hf O O O O O Hf O O O Hf O O O O O Hf Hf Hf Hf Hf Hf O O Hf O O O O Hf Hf O Hf O O Hf O Hf O O O O Hf Hf Hf O O O O Ga Ga Zr Zr O O O O O O O Zr Ga O Zr O O O O O Ga O", "tags": "1100011110000011101010000110011010101000100101000000110010011111111111001212111211112212122112111112212212221221121221222122121222221111221212111111111111111111111111", "positions_angstrom": [[10.051, 1.75, 15.0], [7.122, 3.524, 10.847], [5.775, 4.204, 5.617], [0.482, 7.724, 6.26], [7.397, 4.171, 7.626], [2.778, 3.525, 9.959], [5.638, 9.049, 11.185], [0.843, 8.464, 11.83], [6.187, 2.964, 12.056], [7.151, 4.893, 6.18], [1.87, 5.605, 8.495], [2.647, 4.184, 8.506], [4.549, 8.046, 6.518], [10.038, 4.964, 7.491], [6.828, 2.478, 9.661], [6.578, 4.983, 10.386], [5.517, 6.147, 9.997], [0.224, 9.252, 5.716], [7.938, 7.592, 9.655], [6.677, 8.81, 7.631], [8.761, 3.411, 11.05], [1.114, 0.074, 6.168], [10.056, 5.0, 5.86], [2.691, 8.866, 8.421], [0.391, 0.531, 7.536], [8.887, 2.764, 19.108], [10.478, 3.039, 15.81], [0.072, 7.45, 7.835], [1.223, 1.496, 5.387], [10.047, 5.917, 9.926], [0.761, 2.791, 17.219], [8.544, 4.627, 5.356], [2.775, 9.758, 9.844], [0.797, 4.043, 5.38], [3.947, 8.021, 17.154], [3.434, 2.932, 5.671], [6.645, 9.773, 10.122], [5.918, 7.465, 7.149], [4.088, 4.281, 7.77], [10.306, 6.548, 5.378], [0.437, 9.008, 13.287], [8.363, 1.619, 7.721], [0.286, 5.98, 8.516], [7.141, 0.39, 17.558], [2.669, 10.062, 6.221], [4.671, 3.061, 12.71], [9.507, 0.617, 8.344], [7.537, 9.067, 8.976], [5.611, 6.534, 8.441], [2.092, 7.518, 6.208], [8.942, 9.605, 8.448], [4.738, 3.371, 6.574], [8.45, 6.187, 11.941], [0.917, 2.386, 11.315], [7.131, 2.637, 8.111], [1.788, 3.089, 7.633], [9.93, 8.174, 11.171], [5.706, 2.26, 7.344], [6.842, 6.506, 6.212], [6.783, 3.084, 17.298], [4.121, 9.342, 10.679], [9.813, 2.105, 11.113], [1.187, 5.498, 14.883], [1.852, 5.702, 16.368], [3.545, 2.125, 11.994], [1.521, 9.492, 10.81], [4.229, 4.604, 12.705], [2.721, 0.894, 9.766], [2.454, 2.172, 10.764], [9.044, 6.956, 10.677], [1.808, 2.898, 5.996], [3.081, 8.616, 6.856], [1.918, 8.098, 19.085], [1.872, 9.155, 23.381], [7.06, 5.597, 17.859], [5.372, 9.152, 23.377], [7.164, 8.357, 17.785], [8.676, 4.408, 18.025], [8.777, 5.621, 19.756], [3.622, 2.755, 22.943], [5.453, 2.849, 19.53], [3.617, 1.629, 19.216], [7.92, 4.156, 13.952], [5.285, 8.176, 19.407], [3.625, 4.225, 21.552], [7.124, 4.223, 21.561], [5.311, 4.331, 18.124], [1.88, 6.712, 23.325], [1.933, 5.63, 19.726], [0.121, 4.228, 21.564], [7.121, 2.75, 22.947], [5.211, 4.966, 15.958], [5.435, 0.314, 19.562], [8.871, 6.711, 23.332], [3.643, 7.024, 19.291], [0.222, 1.614, 19.224], [9.146, 3.899, 16.179], [3.99, 5.856, 10.391], [1.809, 2.868, 19.53], [1.875, 3.903, 23.373], [7.126, 1.498, 21.361], [5.387, 9.446, 17.761], [3.63, 6.753, 21.366], [0.114, 1.502, 21.366], [8.931, 9.692, 15.838], [5.374, 5.342, 21.849], [0.119, 9.473, 21.567], [7.125, 6.751, 21.37], [7.824, 7.421, 14.503], [3.62, 9.473, 21.56], [8.87, 3.902, 23.381], [6.448, 3.482, 15.228], [1.958, 4.332, 18.101], [3.623, 8.004, 22.953], [3.801, 6.415, 15.799], [0.122, 8.006, 22.96], [8.872, 5.343, 21.856], [1.906, 0.359, 19.69], [5.373, 1.459, 23.313], [7.122, 8.003, 22.957], [3.621, 1.498, 21.361], [8.817, 0.328, 19.676], [7.124, 9.47, 21.562], [5.373, 6.709, 23.326], [-0.178, 8.482, 15.059], [0.12, 2.755, 22.951], [3.639, 3.096, 17.778], [5.373, 10.587, 21.844], [0.124, 6.754, 21.375], [8.87, 9.154, 23.385], [1.87, 10.59, 21.85], [5.369, 3.901, 23.373], [7.112, 7.022, 19.308], [3.619, 0.161, 17.722], [4.714, 7.212, 14.127], [7.326, 1.659, 14.801], [1.87, 1.463, 23.317], [8.87, 10.59, 21.85], [7.074, 1.654, 19.18], [1.875, 5.344, 21.851], [0.179, 0.172, 17.814], [8.868, 1.46, 23.324], [9.764, 1.184, 9.814], [5.363, 5.629, 19.753], [7.366, 0.109, 15.678], [8.553, 5.952, 13.722], [3.672, 6.439, 12.298], [1.878, 9.524, 17.624], [8.926, 8.107, 19.595], [5.924, 9.484, 15.627], [0.846, 3.944, 14.746], [6.009, 9.392, 12.703], [2.516, 6.002, 14.132], [1.893, 7.236, 11.915], [5.693, 7.381, 11.148], [8.906, 9.457, 18.044], [8.763, 2.252, 13.802], [0.03, 5.223, 18.074], [0.086, 6.899, 19.206], [4.931, 2.707, 14.279], [3.688, 5.607, 17.868], [-0.172, 6.382, 14.588], [9.209, 1.312, 12.376], [1.568, 8.973, 15.775], [6.219, 8.296, 14.165], [-0.185, 8.031, 17.444]]}, "run_times": ["melt and quench of 2 cells with the learned potential PET-MAD, 64 runs (166 atoms): 2,154 to 4,766 s each on 4 vCPUs (AMD EPYC, Intel Xeon).", "r²SCAN relaxation, 128 runs (166 atoms): 99 to 749 s each on 16 vCPUs (AMD EPYC, Intel Xeon).", "HSE06 single point, 4 runs (166 atoms): 464 to 892 s each on 16 vCPUs (AMD EPYC, Intel Xeon)."]}